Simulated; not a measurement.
{"formula": "NaTeO2Cl", "space_group": "P2_1/m", "property": "band gap", "method": {"name": "HSE06, without phonons or spin–orbit coupling, but for the values that name the coupling", "program": "dft", "known_error": "In our tests on crystals other than halides to which it gave 4 to 6 eV, HSE06 missed 14 measured band gaps by 0.4 eV on average, nearly always too narrow, and 28 edges of absorption by as much, either way."}, "notes": ["HSE06's band edges were sought on its k-mesh, at points where the ground state's bands lie at or near their edges, and where its own levels pointed to a narrower gap. So a place that symmetry doesn't fix is usually taken from those bands, and is only rough.", "The change that spin–orbit coupling makes to the gap is from HSE06 made self-consistent with it.", "Coordinates of k are in the reciprocal axes of the conventional cell."], "structure": {"cell": {"a": 6.115, "b": 4.024, "c": 7.603, "beta": 101.53}, "sites": [["Na", "2e", 0.2014, 0.25, 0.4475], ["Te", "2e", 0.1607, 0.25, 0.8948], ["Cl", "2e", 0.5678, 0.25, 0.2885], ["O", "2e", 0.9315, 0.25, 0.055], ["O", "2e", 0.9756, 0.25, 0.676]], "relaxed_in": "r²SCAN", "starting_structure": "a calculated one, made by putting other elements into a structure from the Materials Project or the Crystallography Open Database and relaxing it with the learned potential PET-OMat"}, "values": {"band_gap_eV": 4.3, "gap_type": "indirect", "valence_top_at": "near k = (0.35, 0, 0.25)", "conduction_bottom_at": "near k = (0.48, 0.33, −0.53)", "least_direct_gap_eV": 4.67, "least_direct_gap_at": "near k = (0.27, 0.33, 0.27)", "band_gap_with_spin_orbit_eV": 4.24, "least_direct_gap_with_spin_orbit_eV": 4.61}, "ground_state": {"method": "r²SCAN", "program": "dft", "energy_above_hull_meV_per_atom": 23, "band_gap_eV": 3.61, "band_gap_with_spin_orbit_eV": 3.56, "magnetic_order": "none"}, "run_times": {"this_property": ["HSE06 single point with band energies, 2 runs (10 atoms): 19 s (24 k-points, bands at 3 k-points) and 23 s (45 k-points, bands at 9 k-points) on 16 vCPUs (Intel Xeon).", "HSE06+SOC single point with band energies (10 atoms, 24 k-points, bands at 3 k-points): 72 s on 16 vCPUs (Intel Xeon).", "Together these used 30 vCPU-minutes."]}}